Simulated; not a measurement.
{"formula": "Ta3Sb", "space_group": "Pm-3n", "property": "Bader charges", "method": {"name": "r²SCAN, with Bader's analysis of the density", "program": "our DFT code", "known_error": "In our tests on over 100 crystals, our DFT code's and VASP's mean charges of an element differed by 0.01 e in the median, and by about 0.3 e at most, in perchlorates, where our DFT code's match a calculation with all the electrons."}, "notes": ["A Bader charge is not an oxidation state: in a salt it's usually smaller, and in an alloy it also counts how the atoms share the space.", "Our own script averages the atoms' charges, and gives any maximum of the density on a bond between two like atoms of a non-metal or metalloid to those atoms.", "Electrons between the atoms, as in an electride, count as an atom's unless the density has a maximum there.", "The values leave out spin–orbit coupling."], "values": {"mean_charges_e": {"Ta": 0.36, "Sb": -1.07}, "mean_basin_volumes_Å3": {"Ta": 17.0, "Sb": 22.2}}, "structure": {"cell": {"a": 5.27}, "sites": [["Ta", "6c", 0.25, 0, 0.5], ["Sb", "2a", 0, 0, 0]], "relaxed_in": "r²SCAN", "starting_structure": "a measured one from the Crystallography Open Database"}, "ground_state": {"method": "r²SCAN", "program": "our DFT code", "energy_above_hull_meV_per_atom": 0, "magnetic_order": "none"}, "run_times": {"this_property": ["Our DFT code, r²SCAN single point with Bader charges (8 atoms, 686 k-points): 10 s on 4 vCPUs (AMD EPYC)."]}}